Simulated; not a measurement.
{"formula": "Mg14NiVO16", "space_group": "Pmmm", "property": "refractive index and optical absorption", "method": {"name": "r²SCAN+U by independent particles, moved to HSE06's gap, without excitons, local fields, phonons or spin–orbit coupling", "program": "dft", "known_error": "We have no test on magnets, and in our tests on 54 other crystals with direct gaps over 1.2 eV, it missed the refractive index measured below the gap by 3% on average."}, "notes": ["In a magnet one shift for all transitions is crude, and those within an ion's own shell, which colour many such crystals, are missing.", "The onsets share the error of HSE06's gap. In our tests on 44 magnetic insulators of 3d metals, HSE06 missed the measured gap, mostly an edge of absorption, by 0.7 eV on average, and was usually too wide.", "The remaining notes are on the crystal's structure and ground state.", "In our tests on oxides, the gap in r²SCAN with a U missed measured ones by 0.5 eV on average, and was about as often too wide as too narrow.", "r²SCAN+U can choose the wrong magnetic order, or give one to a crystal that really has none."], "caution": "Some of these results are doubtful; see the notes after them.", "values": {"refractive_index_at_long_wavelengths": 1.74, "electronic_permittivity": 3.03, "refractive_index_at_589_nm": 1.76, "refractive_index_at_589_nm_by_polarisation": {"along a": 1.77, "along b": 1.75, "along c": 1.75}, "birefringence_at_long_wavelengths": 0.019, "birefringence_at_589_nm": 0.023, "abbe_number": 49, "onset_of_direct_absorption_at_1_per_μm_eV": 2.88, "onset_above_band_gap_eV": 0.08, "onset_of_direct_absorption_at_10_per_μm_eV": 5.6, "direct_absorption_at_589_nm_per_μm": 0, "efficiency_of_an_ideal_solar_cell_0.5_μm_thick_by_direct_absorption_percent": 1.1}, "structure": {"cell": {"a": 4.214, "b": 8.422, "c": 8.425}, "sites": [["Mg", "1a", 0, 0, 0], ["Mg", "1c", 0, 0, 0.5], ["Mg", "2o", 0.5, 0.2511, 0], ["Mg", "2p", 0.5, 0.2493, 0.5], ["Mg", "2s", 0.5, 0, 0.2498], ["Mg", "2t", 0.5, 0.5, 0.2481], ["Mg", "4u", 0, 0.2502, 0.249], ["Ni", "1e", 0, 0.5, 0], ["V", "1g", 0, 0.5, 0.5], ["O", "1b", 0.5, 0, 0], ["O", "1d", 0.5, 0, 0.5], ["O", "1f", 0.5, 0.5, 0], ["O", "1h", 0.5, 0.5, 0.5], ["O", "2m", 0, 0.2486, 0], ["O", "2n", 0, 0.2452, 0.5], ["O", "2q", 0, 0, 0.2492], ["O", "2r", 0, 0.5, 0.2459], ["O", "4v", 0.5, 0.2507, 0.2499]], "relaxed_in": "r²SCAN+U (U = 2.4 eV on Ni and 1 eV on V)", "starting_structure": "a calculated one from the Materials Project"}, "ground_state": {"method": "r²SCAN+U", "program": "dft", "energy_above_hull_meV_per_atom": 32, "magnetic_order": "antiferromagnetic"}, "notes_on_the_results": {"notes": ["Every transition is moved up by 1.16 eV, which makes the least direct gap 2.83 eV, as in HSE06. The band gap in HSE06 is 2.81 eV, and without phonons nothing is absorbed between the two. The calculated cell, of 64 atoms, is nearly 32 copies of a smaller one, whose bands it folds together, so the least direct gap here may be an indirect gap of that smaller cell.", "The transition across r²SCAN+U's least direct gap is forbidden or nearly so: its Kane energy 2|p|²/m is under 0.01 eV. The first transition at that point whose mean Kane energy is 1 eV or more lies 2.80 eV higher.", "Some polarisation reaches 1 per μm at 2.86 eV, but from 2.95 to 5.44 eV none does, and only at 6.05 eV do they all. By axis, it is first reached at 2.88 eV along a, 6.02 eV along b and 2.86 eV along c. In between, the strongest absorption falls back to 0.00 per μm, at 3.29 eV.", "Up to 10 eV, the mean ε₂, smoothed by 0.1 eV, has a peak of 1.0 at 5.7 eV.", "Sunlight (AM1.5G) offers 3.0 mA/cm² above the band gap of 2.81 eV, of which a film 500 nm thick on a mirror, with no reflection at its front, absorbs 0.5. With only the radiative loss of a perfect absorber with that gap, a film's efficiency would be 1.1%.", "A weaker band lies below the main absorption, and the onset at 1 per μm may be either's.", "The remaining notes are on the crystal's structure and ground state.", "The lowest calculated mixture of competing phases rests on the fitted energy of Ni, with which that metal's compounds are usually off by 0.1 eV for each of its atoms, and seldom by over 0.3. Alloys and other metal-rich compounds of Ni are left out in r²SCAN+U, and one of them might lower the mixture."]}, "run_times": {"this_property": ["HSE06 single point with band energies (64 atoms, 6 k-points, bands at 5 k-points, spin-polarised): 35 s on 32 vCPUs (AMD EPYC).", "r²SCAN+U single point with independent-particle optics (64 atoms, 90 k-points, 436 bands, k·p interpolation between the k-points, spin-polarised): 8.9 min on 16 vCPUs (Intel Xeon).", "r²SCAN+U single point with independent-particle optics (64 atoms, 90 k-points, 1 k-point for the optics, 102 empty bands, spin-polarised): 3.3 min on 16 vCPUs (Intel Xeon).", "Together these used 3.6 vCPU-hours."]}}